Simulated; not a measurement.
{"formula": "CaNi7O12", "space_group": "Im-3", "property": "magnetic ground state among collinear orders", "method": {"name": "r²SCAN+U (U = 2.4 eV on Ni)", "program": "dft", "known_error": "On oxides and halides with a U in our tests, it told rightly whether a magnet has a net moment or is an antiferromagnet in 158 of 184, missed measured ordered moments by 0.3 μB on average, and gave an order to 10 of 11 that really have none. Its competing phases and elements may have used one too. Put on one zero, their energies agreed within 0.13 meV per atom in nine of ten, but about one magnetic run in fifty ended in another state."}, "notes": ["The moments are spins alone, and a site's is that within a sphere whose radius is about 0.4 of its atom's shortest bond.", "A label such as Ni1 counts that element's sites, in the structure's order.", "The polarisation is averaged over about 0.1 eV."], "caution": "Some of these results are doubtful; see the notes after them.", "values": {"magnetic_order": "ferromagnetic", "kind_of_order_is_decided_in_this_method": true, "net_moment_μB_per_formula_unit": 6.0, "magnetisation_T": 0.38, "site_moments_μB": {"Ni1": 1.06, "Ni2": 0.99, "O": -0.13}, "spin_polarisation_at_fermi_level_percent": 100, "whole_band_gap_of_the_insulating_spin_eV": 1.92, "list_of_orders": [{"order": "parallel spins", "energy_meV_per_magnetic_atom": 0}, {"order": "spins opposed in 1/3 of the Ni1–Ni2 pairs at 3.10 Å and none of the Ni2–Ni2 pairs at 3.58 Å", "energy_meV_per_magnetic_atom": 7.9}, {"order": "spins opposed in all of the Ni1–Ni2 pairs at 3.10 Å and none of the Ni2–Ni2 pairs at 3.58 Å", "energy_meV_per_magnetic_atom": 25}]}, "structure": {"cell": {"a": 7.161}, "sites": [["Ca", "2a", 0, 0, 0], ["Ni", "6b", 0, 0.5, 0.5], ["Ni", "8c", 0.25, 0.25, 0.25], ["O", "24g", 0, 0.1789, 0.3116]], "relaxed_in": "r²SCAN+U (U = 2.4 eV on Ni)", "starting_structure": "a calculated one from the Open Quantum Materials Database"}, "ground_state": {"method": "r²SCAN+U", "program": "dft", "energy_above_hull_meV_per_atom": 72}, "notes_on_the_results": {"notes": ["By their coarse meshes of k-points, the list's energies can be several meV off.", "This is the lowest state found from ten collinear starts. The list's distances and energies, per Ni, are from rougher runs with fewer k-points, on the structure relaxed from parallel spins. With the two compared states relaxed and with the full k-points, the best other state lies 8.4 meV per Ni higher. The list leaves out further states, from +66 up.", "The Ni ions lie on a symmetry axis and, by a rough count from the net moment, may have their d level partly filled, and no run started from a Jahn–Teller distortion that alternates from ion to ion. So r²SCAN+U could have missed a gap that needs such a distortion, or an order of the orbitals or charges.", "The electrons with a U may settle in several states, and this is the lowest that a search found in this cell.", "It is a half-metal, with its gap in the minority spin.", "The crystal comes out as a metal with its U, which suits insulators: a U favours moments, and an order of charges or orbitals that would open a gap can be missed."]}}